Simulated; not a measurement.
{"formula": "BaAg6Sn2", "space_group": "P4/mmm", "property": "Bader charges", "method": {"name": "r²SCAN, with Bader's analysis of the density", "program": "our DFT code", "known_error": "In our tests on over 100 crystals, our DFT code's and VASP's mean charges of an element differed by 0.01 e in the median, and by about 0.3 e at most, in perchlorates, where our DFT code's match a calculation with all the electrons."}, "notes": ["Sites are numbered by element in the order of the structure's list, and are given only where an element's atoms differ by 0.05 e or more.", "A Bader charge is not an oxidation state: in a salt it's usually smaller, and in an alloy it also counts how the atoms share the space.", "Our own script averages the atoms' charges, and gives any maximum of the density on a bond between two like atoms of a non-metal or metalloid to those atoms.", "Electrons between the atoms, as in an electride, count as an atom's unless the density has a maximum there.", "The values leave out spin–orbit coupling."], "structure": {"cell": {"a": 4.802, "c": 8.921}, "sites": [["Ba", "1a", 0, 0, 0], ["Ag", "1b", 0, 0, 0.5], ["Ag", "1d", 0.5, 0.5, 0.5], ["Ag", "4i", 0, 0.5, 0.3268], ["Sn", "2h", 0.5, 0.5, 0.1637]], "relaxed_in": "r²SCAN", "starting_structure": "a calculated one from the Alexandria database"}, "values": {"mean_charges_e": {"Ba": 1.29, "Ag": -0.14, "Sn": -0.24}, "charges_of_unlike_sites_e": {"Ag1": -0.03, "Ag2": -0.04, "Ag3": -0.18}, "mean_basin_volumes_Å3": {"Ba": 28.2, "Ag": 20.2, "Sn": 28.2}}, "ground_state": {"method": "r²SCAN", "program": "our DFT code", "energy_above_hull_meV_per_atom": 34, "magnetic_order": "none"}, "run_times": {"this_property": ["Our DFT code, r²SCAN single point with Bader charges (9 atoms, 400 k-points): 27 s on 4 vCPUs (AMD EPYC)."]}}